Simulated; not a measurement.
{"material": "amorphous SiO₂/largely crystalline HfO₂ with an oxide layer of 50% Dy and 50% La", "family": "dipole layers between amorphous silica and largely crystalline hafnia", "design": {"dopant": "La", "codopant": "Dy", "share": 50}, "added_cations_1e14_per_cm2": {"Dy": 3.63, "La": 3.63}, "method": "Learned potentials made this structure. NEP89 quenched the two films, and PET-MAD relaxed them, and then, with every mass set to 25 u, melted the middle of the stack at 5000 K, held it at 3200 K for 4.5 ps, cooled it to 1400 K in 9 ps and then to 100 K, and relaxed it. r²SCAN in our DFT code at 500 eV (PAW, Γ point, dipole correction) then relaxed it for up to 12 steps, towards 0.12 eV/Å. Atoms tagged 0 stayed where the potentials put them, and those tagged 2 moved as one body. The undoped stacks' and crystalline oxides' values were calculated beforehand in our DFT code, with the same PAW files. A threshold shift is the vacuum step of a blank, which is the same stack with a layer of HfO₂, less this stack's. The learned potential is poor for open 4f shells, so it melted Y in place of Dy, and only the DFT relaxation tells the two apart. There Dy is trivalent, with its 4f electrons held in the core, so their levels are left out of the gap.", "check_against_measurements": "This method missed its check: for six elements, differences between mean shifts were 0.32 V off, where 0.25 was allowed and predicting no change gives 0.44. That supports a large change's direction, and not its size. The other quantities are unchecked. Measured with Dy alone, in other stacks: about −0.25 V from a 1 nm cap, of which an unknown share reached the interface (Van Elshocht et al., Journal of Vacuum Science and Technology B 27, 209, 2009).", "limits": "There is no silicon channel, gate metal or fixed charge, and the layer was put at the interface by hand. The potentials have no explicit long-range electrostatics. PET-MAD's energies favour large dipoles more than r²SCAN's do, so it probably exaggerates differences between layers. The slab's free faces can set its gap. The melt's height is fixed by an assumed volume for each oxide, which the added thickness mostly repeats.", "note": "This is one small glass. Its step scatters from glass to glass by 0.6 to 1.2 V, depending on the layer, so only the mean of many is a prediction. A state's shares are as our DFT code divides it among the atoms, and another division would give other shares.", "caution": "Some of these results are doubtful; see the notes after them.", "zero_of_the_shifts": "The blank only adds HfO₂ to HfO₂, which should shift nothing, yet its vacuum step lies 0.26 ± 0.05 V from that of the stack with no layer, for an unknown cause. So the zero of these shifts is unsure by about that much, and those from the blank were mostly more negative than the measured ones.", "threshold_shift_of_all_cells_V": {"mean": -0.479, "standard_error": 0.073, "cells": 128, "mean_from_the_stack_with_no_layer": -0.215}, "r2SCAN": {"vacuum_step_hafnia_less_silica_eV": -0.957, "slab_gap_eV": 4.543, "highest_filled_state_shares": {"O": 0.96, "Si": 0.0, "Hf": 0.04, "Dy": 0.0, "La": 0.0}, "lowest_empty_state_shares": {"O": 0.41, "Si": 0.0, "Hf": 0.58, "Dy": 0.0, "La": 0.01}, "threshold_shift_V": -0.097, "largest_force_left_eV_per_angstrom": 0.166, "dopants": {"Dy": {"effective_coordination_number": 5.49, "oxygen_bond_angstrom": 2.279, "share_of_its_oxygens_on_Si": 0.23, "share_of_its_oxygens_on_Hf": 0.68}, "La": {"effective_coordination_number": 4.64, "oxygen_bond_angstrom": 2.384, "share_of_its_oxygens_on_Si": 0.36, "share_of_its_oxygens_on_Hf": 0.43}}, "Si_O_Si_bridges": 43, "oxygens_on_one_Si": 10, "O_O_bonds": 0}, "structure_from_the_learned_potentials": {"cell_angstrom": [10.5, 10.5, 29.0], "elements": "O Si O O O Si Si Si Si O O Si O O Si O O Si O O O Si O O O O O Si Si Si O O O O O Si O Si O Si O O O Si Si O O O Si Si O O Si O Si O O O O O O Si O O Si O O O O O O Si Hf O O Hf O Hf O Hf O O Hf O Hf O O O O O Hf Hf Hf O O Hf O O O Hf O Hf O Hf O O O O Hf Hf Hf Hf O Hf O O O Hf O O O O O Hf O Hf O O O O Hf O O O O Hf O O O O O Hf O O Dy O O Dy O O O La O La O O O La O O O La Dy Dy", "tags": "00010110100001111010110111100011010001011100000110011110100001100101011122221121112222111111222122112222111122111222211221212211111221112122221111111111111111111111", "positions_angstrom": [[9.705, 2.914, 5.132], [5.353, 4.503, 6.543], [2.316, 9.972, 5.657], [6.124, 3.614, 10.456], [0.91, 6.389, 7.473], [0.675, 8.544, 16.344], [5.627, 8.945, 10.928], [0.956, 6.766, 5.874], [2.877, 7.475, 11.104], [6.154, 0.969, 7.739], [7.594, 1.298, 5.57], [10.492, 2.656, 8.283], [0.578, 3.699, 7.187], [6.982, 8.503, 10.116], [4.86, 2.603, 10.792], [1.83, 7.362, 9.874], [1.924, 10.146, 10.275], [9.18, 1.547, 5.909], [5.184, 10.159, 9.986], [6.654, 5.392, 6.164], [1.05, 3.977, 11.637], [1.814, 10.034, 11.932], [1.204, 1.643, 8.66], [8.192, 10.458, 11.949], [7.824, 6.741, 12.934], [5.374, 1.769, 12.009], [8.988, 4.601, 11.8], [7.882, 5.614, 7.169], [3.874, 9.891, 6.194], [2.011, 6.292, 8.658], [9.843, 8.09, 15.528], [6.452, 6.1, 9.918], [5.508, 2.968, 6.026], [2.807, 5.96, 11.813], [10.183, 0.298, 5.559], [0.75, 9.684, 6.122], [4.953, 0.424, 5.491], [7.644, 7.17, 9.526], [9.308, 1.839, 7.507], [2.404, 4.546, 11.002], [9.923, 0.165, 9.876], [3.658, 3.61, 11.289], [0.666, 5.363, 5.05], [6.073, 1.426, 6.173], [3.725, 6.947, 6.356], [9.153, 5.271, 6.325], [5.13, 4.514, 8.164], [2.19, 4.871, 9.418], [10.037, 3.514, 11.209], [10.303, 4.247, 5.866], [4.221, 5.457, 5.898], [9.969, 3.436, 9.589], [0.869, 0.103, 9.114], [9.765, 2.052, 11.795], [6.321, 4.638, 9.255], [3.804, 10.355, 7.758], [0.238, 10.146, 12.316], [2.442, 7.147, 5.42], [4.506, 8.368, 6.119], [0.769, 9.697, 7.756], [0.193, 8.203, 5.657], [9.096, 6.257, 12.012], [2.743, 0.491, 12.746], [7.91, 7.113, 7.82], [4.909, 0.551, 8.708], [4.404, 7.821, 10.781], [7.689, 4.542, 8.39], [4.371, 1.926, 9.403], [3.37, 6.848, 7.952], [2.272, 8.437, 12.269], [8.955, 6.835, 10.442], [9.593, 0.463, 11.456], [0.87, 6.508, 23.511], [0.862, 2.506, 21.943], [0.87, 5.032, 22.127], [4.368, 1.254, 23.523], [6.154, 1.19, 19.926], [0.582, 3.538, 16.121], [2.62, 5.358, 23.943], [0.767, 2.34, 19.823], [9.774, 6.436, 19.789], [3.86, 9.89, 15.945], [6.117, 3.918, 22.417], [6.12, 0.106, 23.95], [0.866, 1.251, 23.523], [7.866, 10.285, 22.129], [1.073, 0.729, 18.634], [2.61, 3.134, 20.203], [2.599, 8.9, 20.314], [0.49, 3.507, 18.19], [6.082, 4.986, 18.536], [4.463, 2.386, 19.715], [7.868, 6.507, 23.514], [4.364, 7.755, 21.936], [0.868, 10.286, 22.122], [9.45, 4.883, 18.582], [2.617, 2.548, 23.898], [7.863, 2.508, 21.938], [4.068, 6.291, 14.624], [9.643, 10.222, 18.629], [6.12, 7.797, 23.891], [7.867, 1.256, 23.522], [4.369, 10.282, 22.134], [2.618, 3.916, 22.422], [9.572, 3.652, 20.285], [1.8, 4.682, 15.064], [9.544, 1.118, 20.102], [4.863, 5.955, 17.199], [6.118, 9.169, 22.419], [9.617, 9.172, 22.408], [2.568, 0.523, 17.056], [4.455, 7.759, 16.1], [8.071, 0.983, 18.044], [4.368, 6.502, 23.518], [2.612, 7.8, 23.888], [9.61, 2.552, 23.899], [7.864, 7.757, 21.928], [1.013, 7.624, 19.825], [5.147, 3.274, 14.719], [9.619, 5.363, 23.941], [4.367, 5.031, 22.128], [6.853, 0.546, 14.941], [9.618, 7.803, 23.878], [4.202, 7.606, 19.814], [4.364, 2.504, 21.938], [2.616, 9.168, 22.414], [7.786, 6.196, 18.148], [7.288, 4.898, 15.162], [8.005, 8.897, 18.245], [6.168, 8.92, 20.25], [7.816, 7.624, 19.769], [9.619, 0.108, 23.939], [6.118, 5.356, 23.942], [9.627, 8.965, 20.259], [3.974, 0.834, 18.514], [7.841, 2.24, 19.788], [2.613, 0.106, 23.942], [2.575, 6.465, 19.485], [7.867, 5.035, 22.126], [0.87, 7.757, 21.925], [6.115, 2.549, 23.892], [9.616, 3.92, 22.422], [6.1, 3.727, 20.263], [0.434, 8.405, 18.006], [1.747, 6.544, 13.975], [9.906, 5.215, 16.652], [6.33, 7.903, 15.498], [8.208, 6.654, 15.984], [5.764, 9.247, 12.501], [0.879, 10.146, 16.277], [2.374, 2.348, 16.336], [7.518, 2.539, 15.821], [4.812, 3.448, 18.011], [4.705, 0.81, 13.879], [10.462, 6.604, 12.76], [9.682, 2.542, 15.326], [4.593, 8.45, 18.063], [7.796, 9.296, 13.766], [2.007, 7.722, 15.861], [5.937, 6.43, 19.9], [7.778, 3.669, 18.254], [5.943, 5.266, 13.469], [6.055, 10.147, 18.381], [3.828, 4.248, 16.05]]}, "structure_after_r2SCAN": {"cell_angstrom": [10.5, 10.5, 29.0], "elements": "O Si O O O Si Si Si Si O O Si O O Si O O Si O O O Si O O O O O Si Si Si O O O O O Si O Si O Si O O O Si Si O O O Si Si O O Si O Si O O O O O O Si O O Si O O O O O O Si Hf O O Hf O Hf O Hf O O Hf O Hf O O O O O Hf Hf Hf O O Hf O O O Hf O Hf O Hf O O O O Hf Hf Hf Hf O Hf O O O Hf O O O O O Hf O Hf O O O O Hf O O O O Hf O O O O O Hf O O Dy O O Dy O O O La O La O O O La O O O La Dy Dy", "tags": "00010110100001111010110111100011010001011100000110011110100001100101011122221121112222111111222122112222111122111222211221212211111221112122221111111111111111111111", "positions_angstrom": [[9.705, 2.914, 5.132], [5.353, 4.503, 6.543], [2.316, 9.972, 5.657], [6.12, 3.627, 10.438], [0.91, 6.389, 7.473], [0.834, 8.068, 15.981], [5.62, 8.908, 10.864], [0.956, 6.766, 5.874], [2.882, 7.469, 11.05], [6.154, 0.969, 7.739], [7.594, 1.298, 5.57], [10.492, 2.656, 8.283], [0.578, 3.699, 7.187], [6.996, 8.504, 10.079], [4.866, 2.582, 10.753], [1.797, 7.354, 9.856], [1.918, 10.112, 10.233], [9.18, 1.547, 5.909], [5.209, 10.19, 9.998], [6.654, 5.392, 6.164], [1.079, 3.932, 11.582], [1.811, 9.985, 11.884], [1.204, 1.643, 8.66], [8.191, 10.471, 12.04], [7.98, 6.616, 12.954], [5.457, 1.845, 11.998], [8.96, 4.5, 11.744], [7.882, 5.614, 7.169], [3.874, 9.891, 6.194], [2.011, 6.292, 8.658], [10.126, 7.443, 15.108], [6.431, 6.108, 9.902], [5.508, 2.968, 6.026], [2.852, 5.927, 11.693], [10.183, 0.298, 5.559], [0.75, 9.684, 6.122], [4.953, 0.424, 5.491], [7.638, 7.161, 9.498], [9.308, 1.839, 7.507], [2.418, 4.515, 10.923], [9.898, 0.139, 9.879], [3.673, 3.588, 11.251], [0.666, 5.363, 5.05], [6.073, 1.426, 6.173], [3.725, 6.947, 6.356], [9.153, 5.271, 6.325], [5.13, 4.514, 8.164], [2.198, 4.84, 9.353], [10.061, 3.455, 11.177], [10.303, 4.247, 5.866], [4.221, 5.457, 5.898], [9.956, 3.438, 9.568], [0.844, 0.098, 9.112], [9.83, 1.997, 11.764], [6.321, 4.652, 9.237], [3.804, 10.355, 7.758], [0.241, 10.055, 12.283], [2.442, 7.147, 5.42], [4.506, 8.368, 6.119], [0.769, 9.697, 7.756], [0.193, 8.203, 5.657], [9.151, 6.153, 11.912], [2.719, 0.524, 12.626], [7.91, 7.113, 7.82], [4.909, 0.551, 8.708], [4.39, 7.821, 10.649], [7.689, 4.542, 8.39], [4.356, 1.926, 9.378], [3.37, 6.848, 7.952], [2.325, 8.422, 12.23], [8.935, 6.772, 10.383], [9.594, 0.408, 11.477], [0.996, 5.981, 23.008], [0.988, 1.979, 21.44], [0.996, 4.504, 21.624], [4.494, 0.727, 23.02], [6.31, 0.683, 19.25], [0.682, 2.966, 15.636], [2.745, 4.83, 23.44], [0.894, 1.873, 19.342], [9.97, 5.928, 19.239], [3.909, 9.427, 15.483], [6.243, 3.39, 21.914], [6.246, -0.421, 23.447], [0.992, 0.724, 23.02], [7.992, 9.757, 21.626], [1.221, 0.254, 18.193], [2.736, 2.637, 19.716], [2.74, 8.407, 19.82], [0.636, 3.031, 17.682], [6.2, 4.534, 18.112], [4.6, 1.87, 19.22], [7.994, 5.98, 23.011], [4.49, 7.228, 21.433], [0.994, 9.759, 21.619], [9.568, 4.397, 18.066], [2.742, 2.021, 23.394], [7.989, 1.98, 21.434], [4.153, 5.798, 14.286], [9.806, 9.758, 18.187], [6.246, 7.27, 23.388], [7.993, 0.728, 23.018], [4.495, 9.755, 21.631], [2.744, 3.388, 21.918], [9.699, 3.166, 19.769], [1.864, 4.218, 14.669], [9.694, 0.62, 19.676], [4.968, 5.545, 16.829], [6.244, 8.642, 21.916], [9.743, 8.645, 21.904], [2.639, 0.04, 16.627], [4.562, 7.319, 15.688], [8.353, 0.587, 17.548], [4.494, 5.975, 23.015], [2.738, 7.273, 23.385], [9.736, 2.024, 23.396], [7.99, 7.23, 21.426], [1.186, 7.083, 19.351], [5.204, 2.883, 14.522], [9.745, 4.835, 23.438], [4.493, 4.504, 21.625], [6.702, 0.049, 15.209], [9.744, 7.275, 23.375], [4.376, 7.178, 19.303], [4.49, 1.976, 21.435], [2.742, 8.641, 21.91], [7.905, 5.737, 17.666], [7.405, 4.386, 14.706], [8.167, 8.471, 17.698], [6.309, 8.438, 19.72], [7.921, 7.217, 19.248], [9.745, -0.42, 23.436], [6.244, 4.828, 23.439], [9.708, 8.452, 19.778], [4.093, 0.375, 17.98], [7.985, 1.734, 19.3], [2.739, -0.422, 23.439], [2.757, 5.99, 18.944], [7.993, 4.507, 21.623], [0.996, 7.229, 21.422], [6.241, 2.021, 23.389], [9.742, 3.392, 21.919], [6.24, 3.203, 19.789], [0.589, 7.969, 17.611], [1.759, 6.147, 13.787], [9.93, 4.611, 16.1], [6.464, 7.528, 15.213], [8.326, 6.154, 15.44], [5.752, 9.166, 12.441], [0.916, 9.672, 15.835], [2.508, 1.83, 15.837], [7.675, 2.15, 15.53], [4.878, 3.032, 17.601], [4.672, 0.594, 13.77], [10.608, 6.438, 12.45], [9.793, 1.908, 14.894], [4.746, 8.067, 17.58], [7.785, 9.034, 13.714], [2.22, 7.275, 15.617], [6.064, 5.943, 19.47], [7.873, 3.205, 17.786], [5.96, 4.625, 13.098], [6.25, 9.748, 17.55], [3.842, 3.883, 15.766]]}, "notes_on_the_results": {"known_limit": "Where our DFT code holds a lanthanide's 4f shell in the core, it uses pslibrary's PAW files with an added f projector. That projector was set by agreement with VASP, so a repeat in VASP isn't wholly independent. "}, "run_times": ["melt and quench of 2 cells with the learned potential PET-MAD, 64 runs (164 atoms): 2,774 to 5,912 s each on 4 vCPUs (AMD EPYC, Intel Xeon).", "r²SCAN relaxation in our DFT code, 128 runs (164 atoms): 111 to 2,070 s each on 16 vCPUs (AMD EPYC, Intel Xeon).", "HSE06 single point in our DFT code, 4 runs (164 atoms): 469 to 1,177 s each on 16 vCPUs (AMD EPYC, Intel Xeon)."]}